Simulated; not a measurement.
{"formula": "Gd3Ru4Si12", "space_group": "Cmce", "property": "orbital make-up of the electronic states", "method": {"name": "r²SCAN, with Löwdin's projections of the states", "program": "our DFT code", "known_error": "In our tests on 61 crystals, our DFT code and VASP agreed within 0.05 eV on a centre and 1 point on a share nine times in ten, but another choice of orbitals often changes a share by 10 to 60% of itself, and typically moves a centre by 0.1 eV, or by 0.3 for an early metal's d and 0.7 for a metal's p."}, "notes": ["Our DFT code projects the states on free atoms' orbitals, made orthogonal by Löwdin's method, and our own script averages over energy, so counts and shares are approximate.", "A shell's centre is the mean energy of the middle 80% of its filled states, over all its element's atoms, and its marks are the means around their 10% and 90% points. Its count includes its share of the bonds, so a formally empty shell has one too.", "r²SCAN puts Gd's filled 4f states about 3 eV too high, and its empty ones too low.", "Energies are from the Fermi level, and states are counted down to −12 eV, or −17 for Gd 5d and Si 3p. A shell may have gaps between its marks, so its centre is a mean and needn't be a level. Weight in a distant band can pull a mark far out, and the centre too.", "Densities of states are of both spins, and are converged to about 5%, except beside narrow peaks and in dips. Those at the Fermi level are averaged over about 0.1 eV, so beside a steep edge they take in its tail.", "The rest of the states lies in shells that aren't named, such as most elements' outer s, or in no orbital, as between the atoms. Most metals' empty p shells aren't projected on, so their neighbours' counts and shares take in part of that weight.", "The d shell of Gd is wide enough to take in part of the neighbours' states, so its weight in the filled states and at the Fermi level can be too high.", "These states are calculated without spin–orbit coupling, which would split Gd 4f.", "The remaining notes are on the crystal's structure and ground state.", "r²SCAN can choose the wrong magnetic order in a metal."], "caution": "The crystal's structure or ground state is in some doubt; see the notes after the results.", "structure": {"cell": {"a": 18.483, "b": 8.14, "c": 8.142}, "sites": [["Gd", "4a", 0, 0, 0], ["Gd", "8e", 0.25, 0.2467, 0.25], ["Ru", "8d", 0.1685, 0, 0], ["Ru", "8f", 0, 0.1266, 0.6267], ["Si", "8d", 0.2944, 0, 0], ["Si", "8f", 0, 0.1658, 0.3343], ["Si", "16g", 0.1171, 0.0044, 0.7268], ["Si", "16g", 0.1171, 0.2269, 0.5052]], "relaxed_in": "r²SCAN", "starting_structure": "a calculated one from the Open Quantum Materials Database"}, "values": {"filled_shells": {"Gd 5d": {"electrons_per_atom": 2.3, "centre_eV": -3.71, "lower_mark_eV": -8.7, "upper_mark_eV": -1.1}, "Gd 4f": {"electrons_per_atom": 7.1, "centre_eV": -5.43, "lower_mark_eV": -5.5, "upper_mark_eV": -5.3}, "Ru 4d": {"electrons_per_atom": 7.6, "centre_eV": -3.2, "lower_mark_eV": -5.8, "upper_mark_eV": -1.3}, "Si 3p": {"electrons_per_atom": 2.7, "centre_eV": -4.5, "lower_mark_eV": -9.3, "upper_mark_eV": -1.5}}, "states_at_the_fermi_level_per_eV_per_atom": 0.19, "mean_states_per_eV_per_atom_in_ranges_from_the_fermi_level": {"−1.5 to 0 eV": 0.3, "−0.3 to 0 eV": 0.18, "0 to 0.3 eV": 0.19, "0 to 1.5 eV": 0.5}, "shares_at_the_fermi_level_percent": {"Si 3p": 32, "Ru 4d": 31, "Gd 5d": 21, "Gd 4f": 2, "the rest": 13}, "states_at_the_fermi_level_per_eV_per_atom_of_its_element": {"Gd 5d": 0.26, "Gd 4f": 0.027, "Ru 4d": 0.28, "Si 3p": 0.097}}, "ground_state": {"method": "r²SCAN", "program": "our DFT code", "energy_above_hull_meV_per_atom": 10, "magnetic_order": "antiferromagnetic", "kind_of_order_is_decided_in_this_method": false}, "notes_on_the_results": {"notes": ["Within 1.5 eV of the Fermi level the density of states, per eV and atom and averaged over about 0.1 eV, is highest (1.64) at the upper end of that range. Within 1.5 eV of the Fermi level it is lowest (0.082) at −0.30 eV.", "The remaining notes are on the crystal's structure and ground state.", "The magnetic order is undecided, since the lowest states are too close to rank with confidence."]}, "run_times": {"this_property": ["Our DFT code, r²SCAN single point with density of states (76 atoms, 75 k-points, 256-point k-mesh for the density of states, spin-polarised): 62 min on 16 vCPUs (AMD EPYC)."]}}